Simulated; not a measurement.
{"material": "amorphous SiO₂/largely crystalline HfO₂ with an oxide layer of 75% Nd and 25% Sm", "family": "dipole layers between amorphous silica and largely crystalline hafnia", "design": {"dopant": "Sm", "codopant": "Nd", "share": 75}, "added_cations_1e14_per_cm2": {"Nd": 5.44, "Sm": 1.81}, "method": "Learned potentials made this structure. NEP89 quenched the two films, and PET-MAD relaxed them, and then, with every mass set to 25 u, melted the middle of the stack at 5000 K, held it at 3200 K for 4.5 ps, cooled it to 1400 K in 9 ps and then to 100 K, and relaxed it. r²SCAN in our DFT code at 500 eV (PAW, Γ point, dipole correction) then relaxed it for up to 12 steps, towards 0.12 eV/Å. Atoms tagged 0 stayed where the potentials put them, and those tagged 2 moved as one body. The undoped stacks' and crystalline oxides' values were calculated beforehand in our DFT code, with the same PAW files. A threshold shift is the vacuum step of a blank, which is the same stack with a layer of HfO₂, less this stack's. The learned potential is poor for open 4f shells, so it melted La in place of Nd, and only the DFT relaxation tells the two apart. There Nd is trivalent, with its 4f electrons held in the core, so their levels are left out of the gap. The learned potential is poor for open 4f shells, so it melted Y in place of Sm, and only the DFT relaxation tells the two apart. There Sm is trivalent, with its 4f electrons held in the core, so their levels are left out of the gap.", "check_against_measurements": "This method missed its check: for six elements, differences between mean shifts were 0.32 V off, where 0.25 was allowed and predicting no change gives 0.44. That supports a large change's direction, and not its size. The other quantities are unchecked. No measured shift was compared for Nd. No measured shift was compared for Sm.", "limits": "There is no silicon channel, gate metal or fixed charge, and the layer was put at the interface by hand. The potentials have no explicit long-range electrostatics. PET-MAD's energies favour large dipoles more than r²SCAN's do, so it probably exaggerates differences between layers. The slab's free faces can set its gap. The melt's height is fixed by an assumed volume for each oxide, which the added thickness mostly repeats.", "note": "This is one small glass. Its step scatters from glass to glass by 0.6 to 1.2 V, depending on the layer, so only the mean of many is a prediction. A state's shares are as our DFT code divides it among the atoms, and another division would give other shares.", "caution": "Some of these results are doubtful; see the notes after them.", "zero_of_the_shifts": "The blank only adds HfO₂ to HfO₂, which should shift nothing, yet its vacuum step lies 0.26 ± 0.05 V from that of the stack with no layer, for an unknown cause. So the zero of these shifts is unsure by about that much, and those from the blank were mostly more negative than the measured ones.", "threshold_shift_of_all_cells_V": {"mean": -0.48, "standard_error": 0.07, "cells": 128, "mean_from_the_stack_with_no_layer": -0.215}, "r2SCAN": {"vacuum_step_hafnia_less_silica_eV": 0.157, "slab_gap_eV": 3.274, "highest_filled_state_shares": {"Si": 0.0, "O": 0.94, "Hf": 0.01, "Nd": 0.03, "Sm": 0.01}, "lowest_empty_state_shares": {"Si": 0.36, "O": 0.62, "Hf": 0.0, "Nd": 0.02, "Sm": 0.0}, "threshold_shift_V": -1.773, "largest_force_left_eV_per_angstrom": 0.081, "dopants": {"Nd": {"effective_coordination_number": 5.06, "oxygen_bond_angstrom": 2.394, "share_of_its_oxygens_on_Si": 0.36, "share_of_its_oxygens_on_Hf": 0.5}, "Sm": {"effective_coordination_number": 6.5, "oxygen_bond_angstrom": 2.374, "share_of_its_oxygens_on_Si": 0.33, "share_of_its_oxygens_on_Hf": 0.58}}, "Si_O_Si_bridges": 43, "oxygens_on_one_Si": 9, "O_O_bonds": 0}, "structure_from_the_learned_potentials": {"cell_angstrom": [10.5, 10.5, 29.0], "elements": "Si O Si O O O O O O Si O O O O Si Si O Si O Si O O O O Si O Si Si O O Si O O Si Si Si O O O Si O Si O O O Si Si Si Si O O O O O O O O O O O Si Si O O Si O O Si O O O O Hf O O O O O O O O O O O Hf Hf Hf O Hf O O O O O Hf Hf O O Hf O Hf O O O Hf O O O O Hf Hf O O Hf O O O O Hf Hf O O Hf Hf O O Hf O O Hf O O O Hf Hf O O O Hf O Hf O Hf O O Nd Sm Nd Nd O O Nd Nd O O O O O Nd O O O O Sm", "tags": "11101010110010101110000110000110000010011010110111100110111000100001110011112122211211121222111221212222121122212221211121121112211112211221222211111111111111111111", "positions_angstrom": [[6.628, 2.561, 13.694], [9.868, 1.102, 9.751], [2.64, 8.609, 11.49], [9.895, 1.526, 6.059], [3.501, 3.977, 12.817], [2.95, 8.216, 5.336], [6.899, 0.866, 13.622], [3.954, 6.67, 8.761], [7.774, 2.927, 9.788], [8.472, 1.62, 10.333], [7.539, 0.433, 5.29], [5.524, 9.154, 5.261], [10.048, 5.86, 11.381], [8.316, 4.594, 7.702], [8.193, 0.116, 12.924], [4.426, 3.384, 8.584], [5.967, 3.098, 12.273], [7.276, 4.364, 8.964], [1.585, 1.815, 10.666], [0.412, 2.685, 6.601], [1.203, 8.597, 7.248], [1.874, 0.763, 8.226], [1.94, 2.366, 6.185], [5.952, 8.44, 9.675], [6.602, 9.371, 10.852], [10.326, 4.081, 6.036], [7.068, 9.426, 5.732], [8.041, 10.284, 8.331], [0.317, 2.795, 8.23], [3.345, 8.822, 10.044], [2.188, 1.189, 12.096], [9.375, 7.399, 7.282], [2.1, 6.208, 6.831], [9.219, 7.242, 5.664], [4.06, 9.236, 5.991], [2.875, 1.327, 7.036], [1.564, 1.587, 13.509], [3.12, 4.274, 8.256], [8.546, 5.795, 5.339], [5.115, 8.431, 13.034], [7.985, 3.395, 13.909], [1.636, 7.568, 6.058], [3.788, 1.513, 12.044], [5.764, 4.244, 8.231], [7.305, 5.423, 10.142], [4.362, 3.041, 11.834], [8.265, 1.59, 6.167], [4.419, 8.202, 8.995], [0.478, 6.742, 10.432], [4.416, 3.188, 10.198], [7.425, 0.088, 9.851], [0.289, 7.352, 5.132], [3.415, 0.221, 5.992], [7.86, 9.308, 11.906], [1.451, 7.511, 11.514], [9.588, 9.929, 7.995], [6.144, 7.211, 13.138], [3.611, 7.931, 12.598], [8.572, 1.351, 11.892], [7.849, 1.303, 7.746], [10.303, 8.498, 8.045], [2.657, 5.803, 8.305], [1.448, 5.958, 9.38], [7.112, 9.356, 7.364], [8.732, 4.411, 6.158], [4.313, 8.902, 7.542], [8.168, 8.371, 5.13], [0.853, 1.617, 9.234], [2.083, 10.027, 12.032], [10.34, 7.998, 9.58], [4.19, 2.051, 7.682], [7.878, 3.098, 5.665], [4.371, 9.874, 18.734], [7.831, 3.338, 19.985], [0.786, 5.998, 20.321], [0.451, 10.06, 16.413], [0.756, 4.272, 23.869], [4.14, 3.18, 19.739], [4.258, 4.272, 23.869], [0.757, 9.521, 23.87], [9.509, 1.863, 21.86], [7.828, 6.132, 20.131], [9.216, 6.438, 14.117], [7.758, 9.52, 23.869], [7.687, 10.216, 18.099], [4.072, 4.603, 18.082], [5.847, 7.096, 19.606], [4.259, 9.521, 23.869], [2.62, 6.931, 19.716], [6.008, 9.838, 22.05], [6.006, 1.865, 21.86], [9.509, 9.838, 22.049], [9.212, 8.825, 18.582], [5.782, 0.846, 18.129], [0.773, 4.324, 17.69], [2.507, 8.37, 23.44], [4.254, 7.08, 23.807], [2.188, 5.625, 18.211], [9.509, 3.121, 23.442], [6.845, 6.36, 17.832], [4.258, 5.706, 22.339], [7.76, 4.271, 23.87], [7.76, 7.079, 23.81], [4.259, 1.831, 23.816], [9.765, 7.141, 19.666], [2.508, 4.59, 22.051], [4.007, 8.4, 20.008], [4.3, 0.776, 20.259], [9.509, 4.585, 22.047], [6.008, 3.12, 23.443], [9.509, 8.37, 23.44], [7.721, 0.755, 20.059], [0.758, 7.079, 23.813], [4.26, 0.459, 22.344], [2.502, 7.116, 21.856], [4.303, 5.742, 20.264], [0.759, 1.83, 23.815], [4.386, 6.747, 18.133], [7.875, 4.741, 18.47], [0.586, 10.027, 18.445], [2.51, 1.868, 21.861], [0.724, 3.171, 19.506], [9.468, 2.129, 19.742], [2.508, 3.122, 23.444], [4.205, 4.851, 16.125], [1.107, 8.241, 19.194], [2.49, 2.02, 19.623], [6.009, 4.588, 22.051], [6.009, 7.114, 21.858], [5.965, 2.226, 19.706], [9.55, 0.873, 18.165], [2.562, 3.123, 17.734], [3.496, 1.112, 15.611], [7.759, 0.456, 22.342], [0.758, 5.708, 22.34], [0.643, 0.684, 20.21], [5.506, 2.57, 14.828], [7.758, 1.829, 23.812], [0.76, 0.458, 22.343], [9.728, 5.89, 18.11], [7.76, 5.705, 22.34], [9.511, 7.113, 21.858], [6.008, 8.371, 23.439], [2.509, 9.842, 22.052], [9.285, 3.412, 17.694], [5.419, 7.274, 16.16], [5.612, 0.452, 15.726], [9.37, 8.257, 15.553], [2.371, 9.835, 15.007], [1.103, 7.69, 14.863], [6.057, 3.789, 18.247], [0.871, 5.865, 13.773], [9.548, 1.814, 15.754], [2.487, 0.331, 18.432], [7.711, 1.026, 16.437], [5.393, 9.597, 11.864], [9.245, 10.218, 14.033], [4.896, 9.187, 14.424], [7.797, 5.523, 12.436], [4.188, 9.233, 16.853], [7.194, 9.004, 16.424], [0.944, 4.116, 15.692], [6.302, 8.942, 19.037], [3.27, 3.151, 15.018]]}, "structure_after_r2SCAN": {"cell_angstrom": [10.5, 10.5, 29.0], "elements": "Si O Si O O O O O O Si O O O O Si Si O Si O Si O O O O Si O Si Si O O Si O O Si Si Si O O O Si O Si O O O Si Si Si Si O O O O O O O O O O O Si Si O O Si O O Si O O O O Hf O O O O O O O O O O O Hf Hf Hf O Hf O O O O O Hf Hf O O Hf O Hf O O O Hf O O O O Hf Hf O O Hf O O O O Hf Hf O O Hf Hf O O Hf O O Hf O O O Hf Hf O O O Hf O Hf O Hf O O Nd Sm Nd Nd O O Nd Nd O O O O O Nd O O O O Sm", "tags": "11101010110010101110000110000110000010011010110111100110111000100001110011112122211211121222111221212222121122212221211121121112211112211221222211111111111111111111", "positions_angstrom": [[6.642, 2.724, 13.522], [9.859, 1.096, 9.688], [2.633, 8.63, 11.418], [9.895, 1.526, 6.059], [3.396, 4.163, 12.609], [2.95, 8.216, 5.336], [6.855, 1.017, 13.392], [3.954, 6.67, 8.761], [7.764, 2.962, 9.755], [8.491, 1.671, 10.275], [7.539, 0.433, 5.29], [5.524, 9.154, 5.261], [10.053, 5.873, 11.378], [8.316, 4.594, 7.702], [8.174, 0.204, 12.831], [4.426, 3.384, 8.584], [5.916, 3.256, 12.14], [7.269, 4.401, 8.963], [1.574, 1.795, 10.651], [0.412, 2.685, 6.601], [1.203, 8.597, 7.248], [1.874, 0.763, 8.226], [1.94, 2.366, 6.185], [5.929, 8.441, 9.652], [6.587, 9.41, 10.8], [10.326, 4.081, 6.036], [7.068, 9.426, 5.732], [8.041, 10.284, 8.331], [0.317, 2.795, 8.23], [3.261, 8.878, 9.94], [2.144, 1.224, 12.107], [9.375, 7.399, 7.282], [2.1, 6.208, 6.831], [9.219, 7.242, 5.664], [4.06, 9.236, 5.991], [2.875, 1.327, 7.036], [1.372, 1.583, 13.448], [3.12, 4.274, 8.256], [8.546, 5.795, 5.339], [5.086, 8.439, 12.855], [8.023, 3.536, 13.653], [1.636, 7.568, 6.058], [3.724, 1.641, 12.146], [5.764, 4.244, 8.231], [7.316, 5.49, 10.098], [4.299, 3.145, 11.78], [8.265, 1.59, 6.167], [4.398, 8.208, 8.991], [0.468, 6.757, 10.42], [4.367, 3.106, 10.153], [7.399, 0.116, 9.817], [0.289, 7.352, 5.132], [3.415, 0.221, 5.992], [7.832, 9.372, 11.862], [1.397, 7.591, 11.484], [9.588, 9.929, 7.995], [6.182, 7.287, 13.006], [3.678, 7.819, 12.33], [8.65, 1.407, 11.819], [7.849, 1.303, 7.746], [10.303, 8.498, 8.045], [2.657, 5.803, 8.305], [1.448, 5.976, 9.378], [7.112, 9.356, 7.364], [8.732, 4.411, 6.158], [4.313, 8.902, 7.542], [8.168, 8.371, 5.13], [0.853, 1.613, 9.222], [2.183, 10.042, 12.074], [10.304, 7.997, 9.571], [4.19, 2.051, 7.682], [7.878, 3.098, 5.665], [4.385, 10.11, 18.432], [7.841, 3.605, 19.63], [0.782, 6.229, 19.93], [0.473, 10.336, 16.122], [0.764, 4.54, 23.496], [4.157, 3.439, 19.388], [4.266, 4.541, 23.496], [0.765, 9.79, 23.496], [9.517, 2.131, 21.487], [7.853, 6.382, 19.756], [9.115, 6.603, 14.047], [7.765, 9.789, 23.496], [7.712, 10.463, 17.754], [4.103, 4.894, 17.781], [5.874, 7.353, 19.275], [4.267, 9.789, 23.496], [2.633, 7.206, 19.355], [6.016, 10.107, 21.676], [6.014, 2.134, 21.487], [9.517, 10.106, 21.676], [9.254, 9.036, 18.12], [5.796, 1.059, 17.799], [0.768, 4.596, 17.39], [2.515, 8.639, 23.067], [4.262, 7.349, 23.434], [2.197, 5.902, 17.846], [9.516, 3.39, 23.069], [6.841, 6.586, 17.481], [4.266, 5.974, 21.966], [7.768, 4.54, 23.497], [7.768, 7.348, 23.437], [4.267, 2.1, 23.443], [9.775, 7.379, 19.296], [2.515, 4.858, 21.678], [4.035, 8.652, 19.702], [4.303, 1.048, 19.9], [9.516, 4.854, 21.674], [6.016, 3.389, 23.07], [9.516, 8.638, 23.067], [7.744, 1.02, 19.691], [0.766, 7.348, 23.44], [4.267, 0.727, 21.971], [2.51, 7.385, 21.482], [4.308, 5.982, 19.9], [0.766, 2.099, 23.442], [4.381, 7.025, 17.835], [7.873, 4.972, 18.094], [0.618, 10.287, 18.151], [2.518, 2.137, 21.488], [0.757, 3.431, 19.15], [9.478, 2.403, 19.386], [2.516, 3.391, 23.071], [4.301, 5.2, 15.839], [1.104, 8.503, 18.897], [2.52, 2.285, 19.273], [6.017, 4.857, 21.678], [6.017, 7.382, 21.484], [5.981, 2.474, 19.344], [9.587, 1.116, 17.841], [2.598, 3.412, 17.358], [3.472, 1.282, 15.359], [7.767, 0.724, 21.969], [0.765, 5.976, 21.966], [0.656, 0.962, 19.859], [5.559, 2.801, 14.676], [7.766, 2.098, 23.438], [0.767, 0.726, 21.97], [9.738, 6.161, 17.705], [7.768, 5.973, 21.967], [9.519, 7.382, 21.484], [6.016, 8.639, 23.066], [2.517, 10.11, 21.679], [9.317, 3.639, 17.368], [5.402, 7.478, 15.891], [5.598, 0.586, 15.436], [9.384, 8.434, 15.461], [2.37, 9.923, 14.87], [1.089, 7.871, 14.747], [6.07, 4.013, 17.893], [0.741, 6.023, 13.682], [9.694, 1.928, 15.482], [2.503, 0.592, 18.104], [7.765, 1.22, 16.13], [5.352, 9.682, 11.759], [9.209, 10.329, 13.951], [4.754, 9.191, 14.213], [7.801, 5.63, 12.389], [4.082, 9.393, 16.595], [7.167, 9.194, 16.115], [0.891, 4.324, 15.373], [6.326, 9.184, 18.712], [3.226, 3.368, 14.878]]}, "notes_on_the_results": {"known_limit": "Where our DFT code holds a lanthanide's 4f shell in the core, it uses pslibrary's PAW files with an added f projector. That projector was set by agreement with VASP, so a repeat in VASP isn't wholly independent. "}, "run_times": ["melt and quench of 2 cells with the learned potential PET-MAD, 64 runs (164 atoms): 2,916 to 4,838 s each on 4 vCPUs (AMD EPYC, Intel Xeon).", "r²SCAN relaxation in our DFT code, 128 runs (164 atoms): 154 to 1,115 s each on 16 vCPUs (AMD EPYC, Intel Xeon).", "HSE06 single point in our DFT code, 4 runs (164 atoms): 474 to 1,267 s each on 16 vCPUs (AMD EPYC, Intel Xeon)."]}